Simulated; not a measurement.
{"formula": "Sc5In2Te2", "space_group": "Cmce", "property": "surface energy and work function", "of": {"face": "(0 0 1)", "termination": "2 Sc, with In at 0.28 Å beneath it as cut"}, "method": {"name": "r²SCAN on a slab", "program": "dft", "known_error": "In our r²SCAN tests on four faces of Fe and Ni, work functions were 0.25 to 1.0 eV too low, and Fe's mean surface energy matched measurement; other magnets' are untested."}, "notes": ["The slab was started in the crystal's magnetic order, and no other was tried at the face.", "The surface stress is rough: in our test on one face of a metal, it went from 0.8 to 1.9 N/m with the mesh and the thickness.", "The moments are sizes, for each element's outermost atoms, however deep those lie. Each is within a sphere whose radius is about 0.4 of its atom's shortest bond, so a change in that bond at the face changes the value by that alone.", "The cut breaks 10.7 Sc–In (2.94 to 3.01 Å), 10.7 Sc–Sc (3.47 to 3.62 Å) and 7.1 Sc–Te (3.04 Å) bonds per nm², for the two new faces together.", "The slab is bare and stoichiometric. A learned potential (PET-OMat) chose its cut and starting positions, from which r²SCAN relaxed it. A reconstruction may have been missed, and no other thickness was tried.", "The values leave out spin–orbit coupling.", "The remaining notes are on the crystal's structure and ground state.", "r²SCAN can give a metal moments that are too large, or that the real one lacks, and can choose the wrong order."], "structure": {"cell": {"a": 14.63, "b": 7.7, "c": 7.691}, "sites": [["Sc", "4a", 0, 0, 0], ["Sc", "16g", 0.134, 0.1658, 0.3327], ["In", "8f", 0, 0.1329, 0.6313], ["Te", "8d", 0.2039, 0, 0]], "relaxed_in": "r²SCAN", "starting_structure": "a guess, made by putting other elements into another crystal's structure, and relaxing or resizing it with learned potentials", "slab": {"atoms": 36, "thickness_A": 15.4, "surface_cell": {"a": 7.7, "b": 8.27, "gamma": 62.2}}}, "values": {"surface_energy_J_per_m2": 1.06, "work_function_eV": 3.13, "tensile_surface_stress_averaged_over_directions_N_per_m": 0.2, "outer_atoms_move_out_from_slab_middle_A": {"Sc": -0.29}, "moment_within_spheres_of_topmost_atoms_μB": {"Sc": 0.42}, "their_moment_within_spheres_in_the_crystal_μB": {"Sc": 0.36}}, "ground_state": {"method": "r²SCAN", "program": "dft", "energy_above_hull_meV_per_atom": 8, "magnetic_order": "ferromagnetic"}, "run_times": {"this_property": ["The learned potential PET-OMat, first guess at the structure, which DFT may not use (18 atoms): 11 s on 4 vCPUs (AMD EPYC).", "The learned potential PET-OMat, screening and relaxations of candidate slabs, 3 runs (at most 96 atoms): from 72 s (1 face) to 3.6 min (14 faces) on 16 vCPUs, summing to 6.0 min.", "r²SCAN relaxation in a fixed cell, 5 runs (spin-polarised, cell with vacuum): from 72 s (36 atoms, 25 k-points, 4 steps) to 16 min (72 atoms, 15 k-points, 9 steps) on 16 vCPUs (AMD EPYC), summing to 27 min.", "r²SCAN single point, 8 runs (spin-polarised): from 81 s (18 atoms, 576 k-points) to 9.7 min (72 atoms, 28 k-points, cell with vacuum) on 16 vCPUs (AMD EPYC), summing to 26 min.", "Together these used 16 vCPU-hours.", "These runs were for 4 cuts of its faces together."]}}